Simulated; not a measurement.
{"formula": "Na3Mn4Te6", "space_group": "C2/m", "property": "band gap", "method": {"name": "HSE06, without phonons or spin–orbit coupling", "program": "dft", "known_error": "In our tests HSE06 left no gap in two magnets that are measured to have one of about 1 eV or more."}, "notes": ["The calculation keeps the crystal's symmetry, so it could miss a gap that needs orbitals or charges to order, or atoms to pair.", "The remaining notes are on the crystal's structure and ground state.", "r²SCAN+rVV10 can give a metal moments that are too large, or that the real one lacks, and can choose the wrong order."], "structure": {"cell": {"a": 7.524, "b": 13.244, "c": 7.649, "beta": 90.79}, "sites": [["Na", "2a", 0, 0, 0], ["Na", "4g", 0, 0.3411, 0], ["Mn", "8j", 0.1774, 0.1614, 0.3832], ["Te", "4i", 0.3406, 0, 0.2574], ["Te", "8j", 0.1645, 0.1673, 0.7363]], "relaxed_in": "r²SCAN+rVV10", "starting_structure": "a calculated one from the Materials Project"}, "values": {"band_gap_eV": 0.0}, "ground_state": {"method": "r²SCAN+rVV10", "program": "dft", "energy_above_hull_meV_per_atom": 44, "band_gap_eV": 0.0, "band_gap_with_spin_orbit_eV": 0.0, "magnetic_order": "antiferromagnetic"}, "run_times": {"this_property": ["HSE06 single point with band energies (13 atoms, 36 k-points, bands at 7 k-points, spin-polarised): 12 min on 16 vCPUs (AMD EPYC).", "HSE06 single point with band energies (13 atoms, 36 k-points, bands at 7 k-points, spin-polarised): 5.6 min on 32 vCPUs (AMD EPYC).", "PBEsol+U single point, 2 runs (13 atoms, 8 k-points, spin-polarised): 12 s each on 4 vCPUs (AMD EPYC).", "PBEsol+U search for the lowest filling of the orbitals (13 atoms, 8 k-points, spin-polarised, light settings): 12 s on 4 vCPUs (AMD EPYC).", "Together these used 6.1 vCPU-hours."]}}